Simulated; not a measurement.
{"formula": "Sr2GeO4", "space_group": "Pna2_1", "property": "point defect", "of": {"defect": "As on Ge's site", "site": ["Ge", "4a", 0.0207, 0.2723, 0.6536]}, "method": {"name": "HSE06 supercell at one k-point, with the atoms held where r²SCAN left them after a search in PBEsol, and corrected for its size", "program": "VASP 6.6.1, with our DFT code for the band gap and the permittivities, and pydefect 0.10.1 for the correction", "known_error": "Twenty donors' levels were 0.13 eV from measured ones on average, but the eight deeper than 0.1 eV were 0.3 off and the worst 1.2."}, "notes": ["Only the nearest neighbours are listed, so longer bonds may be left out.", "The remaining notes are on the crystal's structure and ground state.", "The gap in r²SCAN is typically 20 to 30% too narrow, by our tests."], "caution": "Some of these results are doubtful; see the notes after them.", "structure": {"cell": {"a": 14.306, "b": 5.877, "c": 9.936}, "sites": [["Sr", "4a", 0.0442, 0.2237, 0], ["Sr", "4a", 0.1209, 0.203, 0.3672], ["Sr", "4a", 0.1286, 0.728, 0.7721], ["Sr", "4a", 0.2035, 0.7088, 0.142], ["Ge", "4a", 0.0207, 0.2723, 0.6536], ["Ge", "4a", 0.2355, 0.7188, 0.486], ["O", "4a", 0.005, 0.0458, 0.7651], ["O", "4a", 0.0301, 0.4782, 0.2221], ["O", "4a", 0.0433, 0.7865, 0.0051], ["O", "4a", 0.1232, 0.82, 0.5186], ["O", "4a", 0.1364, 0.3313, 0.6134], ["O", "4a", 0.2025, 0.1444, 0.135], ["O", "4a", 0.2038, 0.4652, 0.9305], ["O", "4a", 0.2478, 0.5074, 0.3624]], "relaxed_in": "r²SCAN", "starting_structure": "a calculated one from the Materials Project"}, "values": {"host_band_gap_eV": 5.47, "stable_charges": [1, -1], "transition_levels": [{"charges": "+1/-1", "above_valence_band_eV": 4.05, "below_conduction_band_eV": 1.42}]}, "ground_state": {"method": "r²SCAN", "program": "our DFT code", "energy_above_hull_meV_per_atom": 0, "magnetic_order": "none"}, "notes_on_the_results": {"notes": ["Charges from +1 to −1 were calculated, in a supercell of 112 atoms whose images lie 11.5 Å apart. There, at one mean-value k-point, away from Γ, VASP relaxed ten defect structures with PBEsol, and then, with r²SCAN, the best at each charge that the defect held. A relaxation stops, often at its first step in the second functional, once it is predicted to gain under 4 meV more in the first or 8 meV in the second, and that gain is counted. One that runs out of steps may have up to 50 meV left. The size correction (after Kumagai and Oba) uses a static permittivity of 12.1 to 13.5 by axis. Of two sites it is on the one that is lowest at a charge of +1, by 0.19 eV in PBEsol. Its other charges were started only there, and on another site its levels may differ.", "VASP then ran HSE06 on three of the defect's structures and on the perfect cell, with the atoms held. Those are the states that were stable in r²SCAN or might become so, and the hybrid hasn't tested any other charge. The valence-band top is the perfect cell's highest level, moved by r²SCAN's step from its k-point to the true top, and the gap of 5.5 eV is HSE06's by our DFT code.", "As the Fermi level rises through the gap, the defect's charge goes from +1 to −1. (+1/−1) lies 4.05 eV above the valence-band top and 1.42 eV below the conduction-band bottom. It takes more than one electron at once (negative U), and there the charge 0 lies 0.82 eV higher.", "Counting from the valence-band top, the study from r²SCAN's energies, in the same gap, has (+1/−1) at 3.91 eV.", "At a charge of +1, it has 4 O at 1.69 to 1.71 Å, where Ge had 4 O at 1.74 to 1.77 Å. At a charge of −1, it has 3 O at 1.80 Å, where Ge had 4 O at 1.74 to 1.77 Å (of which 1 O is now 2.32 Å away), and 2 O atoms have moved 0.8 to 0.9 Å off their sites.", "HSE06 often makes so wide a gap too narrow, by a few tenths of an eV or, in the widest, by over 2 eV, so levels may lie further from one edge or both than is given, and one just inside the true gap may be missed."]}, "run_times": {"this_property": ["Our DFT code, r²SCAN single point (56 atoms, 12 k-points): 36 s on 4 vCPUs (AMD EPYC).", "Our DFT code, HSE06 single point (56 atoms, 8 k-points): 2.8 min on 32 vCPUs (AMD EPYC).", "Our DFT code, r²SCAN single point with band energies (56 atoms, 30 k-points, bands at 4 k-points): 22 s on 16 vCPUs (AMD EPYC).", "Our DFT code, r²SCAN DFPT Γ-point phonons, permittivity and Born charges with their ground state (56 atoms, 12 k-points, further k-points of its own for the field's response): 6.8 min on 16 vCPUs (AMD EPYC).", "pydefect, finite-size charge corrections, 11 runs: 2 to 3 s each on 4 vCPUs, summing to 25 s.", "Its runs, timed or not, include those on the perfect crystal, and the semilocal search for the defect's structures."]}}